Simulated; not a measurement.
{"fragment": "BH2OC(CH3)(CHC(CH3)(O))", "formula": "BC5H9O2", "face": "Ru(10-15)", "about": "Part of a network of reactions for the thermal atomic layer deposition of Ru on itself. The slab was cut from the crystal at rev-vdW-DF2's lattice (a = 2.711, c = 4.276 Å), and is 7.2 Å thick, with its lowest 50% of atoms held. It has narrow (0001) terraces, between steps of both close-packed sorts. In rev-vdW-DF2's tests of this slab with Cl, CO and an adatom, a finer k-mesh than the energies' moved an energy of adsorption by up to 0.01 eV (0.6%), a wider cell (where the site was the same) by 0.01 eV (0.6%), and more held layers by 0.13 eV (7.0%), where the percentages are of those energies' mean size.", "method": "Plane-wave PAW DFT. rev-vdW-DF2 made the structures and vibrations, from starts that learned potentials proposed, and r²SCAN+rVV10, optB88-vdW and RPBE are single points on those structures. optB88-vdW is close kin to rev-vdW-DF2, so their agreement shows little, and RPBE has no dispersion, so it binds large fragments too weakly. A star marks what is adsorbed. Each fragment is alone in its cell on a clean face, where a film that grows is crowded and rough. Energies are electronic, with no zero-point energy unless they say so. The slab is Ru80, with its lowest 40 atoms held, in a cell of 1.35 nm² by 25 Å, with a dipole correction. Its k-mesh is 2×2 shifted for structures and 3×3 for energies, which are extrapolated from a Gaussian smearing of 0.2 eV. Each energy had a search for lower electronic states. rev-vdW-DF2's also tested for a magnet, and the other methods have spin only where it found one. Free molecules and solids were relaxed in rev-vdW-DF2 too, in cells and meshes of their own, and each method has one cutoff for them and the slab. Atoms count as bonded within 1.22 times the sum of their covalent radii plus 0.1 Å, and hollows of different stacking aren't told apart. Wavenumbers are with the slab held still, so by the reduced mass the stretch of a bond to one of its atoms is too low, by up to about half where that atom is much the lighter.", "search": "The learned potential PET-MAD relaxed 112 starts, which were made by docking it at random sites. It then tried 96 changes to the lowest. Another learned potential relaxed 144 more starts. DFT relaxed 5 of the proposed structures.", "known_errors": ["Against 9 binding energies of H, O and small molecules on Ru, Rh and Ir, derived from measurements, the mean absolute error was 0.33 eV (29% of the mean size) in rev-vdW-DF2, 0.49 (43%) in r²SCAN+rVV10, 0.33 (29%) in optB88-vdW and 0.29 (25%) in RPBE. In rev-vdW-DF2, all of them were too strong. RPBE's error is mostly that of NH₃ and two alkanes, which it binds too weakly or not at all. In rev-vdW-DF2, 7 differences between them of over 0.2 eV (0.61 on average) were 25% off, and 100% had the right sign. So rev-vdW-DF2 missed our pass mark (0.2 eV and 25%, with differences under 50% off and 85% right in sign). Trends between faces are barely tested. No measured case had a halogen, a precursor or a large ligand, or was on Mo or a compound.", "A random 75 early fragments were searched again, about three times as hard and from another seed. In rev-vdW-DF2 that found a state over 0.1 eV lower (3% of a mean formation energy) in 6 of them, by at most 0.8 eV. The larger ones among them had had about 50 to 65 starts on PET-MAD, where later ones have 112."], "first_starts_that_became_something_else_on_PET-MAD": {"BOC(CH3)(CHC(CH3)(O))* + 2 H*": 17, "BHOC(CH3)(CHC(CH3)(O))* + H*": 9, "cyclo[BH2OC(CH3)CHC(CH3)O]*": 2, "cyclo[BC(CH3)(CHC(CH3)(O))O]* + 2 H*": 1, "others": 2}, "adsorption_energy_eV": {"reaction": "BH2OC(CH3)(CHC(CH3)(O))(g) → BH2OC(CH3)(CHC(CH3)(O))*", "rev-vdW-DF2": -3.12, "r²SCAN+rVV10": -3.61, "optB88-vdW": -2.92, "RPBE": -1.1, "range": "2.51 eV, 93% of their mean size (0.69 eV without RPBE)", "signs": "agree"}, "formation_energy_eV": {"reaction": "BH3(g) + 2 H2O(g) + 5 CH4(g) → BH2OC(CH3)(CHC(CH3)(O))* + 9 H2(g)", "rev-vdW-DF2": 0.43, "r²SCAN+rVV10": 0.64, "optB88-vdW": 0.55, "RPBE": 3.55, "range": "3.12 eV, 241% of their mean size (0.21 eV without RPBE)", "signs": "agree"}, "desorption": {"about": "Whole, by detailed balance with an ideal gas, assuming that every collision sticks with no barrier, on 15 sites a nm². It may react sooner. The adsorbate's atoms vibrate harmonically on a rigid slab, with imaginary modes and those under 50 cm⁻¹ raised to that, which understates the entropy of what is loosely bound.", "°C": [200, 300, 400], "rev-vdW-DF2_zero_point_change_on_adsorbing_eV": -0.15, "free_energy_of_adsorption_at_10_Pa_eV": {"rev-vdW-DF2": [-1.76, -1.45, -1.14], "r²SCAN+rVV10": [-2.25, -1.94, -1.64], "optB88-vdW": [-1.56, -1.25, -0.94], "RPBE": [0.27, 0.58, 0.88]}, "log10_rate_constant_per_s": {"rev-vdW-DF2": [-14.9, -8.9, -4.8], "r²SCAN+rVV10": [-20.1, -13.2, -8.4], "optB88-vdW": [-12.7, -7.1, -3.3], "RPBE": [6.7, 8.9, 10.4], "range": [26.8, 22.1, 18.8], "range_without_RPBE": [7.4, 6.1, 5.1]}}, "in_rev-vdW-DF2": {"bonded": "B to 3 Ru; H to 1 Ru (×2); C to 1 Ru (×3); O to 1 Ru", "bonds_to_the_slab_Å": {"B1–Ru(s)": [2.29, 2.3, 2.32], "H2–Ru(s)": [1.71], "H3–Ru(s)": [1.75], "C5–Ru(s)": [2.19], "C10–Ru(s)": [2.24], "C12–Ru(s)": [2.36], "O17–Ru(s)": [1.97]}, "own_bonds_Å": {"B1–H2": 1.41, "B1–H3": 1.36, "B1–O4": 1.42, "O4–C5": 1.44, "C5–C6": 1.52, "C5–C10": 1.51, "C10–C12": 1.42, "C12–C13": 1.5, "C12–O17": 1.34}, "bader_charge_e": -0.87, "bader_charges_e": {"B1": 1.23, "O4": -1.27, "C5": 0.31, "C6": 0.02, "C10": -0.12, "C12": 0.53, "C13": 0.03, "O17": -1.02}, "work_function_eV": {"clean": 4.87, "with_it": 4.65}, "d_band_centre_of_the_bonded_atoms_when_clean_eV": -1.46, "largest_move_of_a_slab_atom_Å": 0.1, "wavenumbers_cm-1": "87 91 125 132 183 185 204 240 270 298 303 347 367 397 447 475 509 566 593 670 749 766 820 860 901 975 986 988 1036 1054 1141 1151 1171 1263 1333 1349 1380 1405 1410 1413 1422 1436 1542 1705 2893 2926 2948 2990 3031 3033 3039", "poses_and_their_eV_above_it_on_the_structures_mesh": [["B to 3 Ru; H to 1 Ru (×2); C to 1 Ru (×3); O to 1 Ru", 0.0], ["B to 3 Ru; H to 2 Ru; H to 1 Ru; O to 1 Ru (×2); C to 1 Ru (×3)", 0.03], ["B to 2 Ru; H to 1 Ru (×2); C to 1 Ru (×3); O to 1 Ru", 0.16], ["B to 2 Ru; H to 1 Ru (×2); C to 1 Ru (×3); O to 2 Ru", 0.22], ["B to 3 Ru; H to 1 Ru (×2); C to 1 Ru (×3); O to 1 Ru", 0.32]], "structure_Å": "B1 0.00 0.00 0.56; H2 -0.97 -1.01 0.72; H3 0.90 -0.78 1.22; O4 -0.29 1.06 1.45; C5 -1.55 1.74 1.30; C6 -1.39 3.05 2.07; H7 -2.28 3.68 2.00; H8 -0.53 3.60 1.68; H9 -1.21 2.82 3.13; C10 -2.67 0.85 1.75; H11 -2.37 -0.07 2.26; C12 -4.00 1.30 2.03; C13 -4.95 0.50 2.87; H14 -4.63 -0.55 2.98; H15 -5.01 0.96 3.88; H16 -5.96 0.53 2.44; O17 -4.37 2.56 1.80; Ru(s) 0.48 0.67 -1.58; Ru(s) -1.57 -0.92 -0.87; Ru(s) 2.18 -0.52 0.05; Ru(s) -1.92 1.84 -0.85; Ru(s) -3.83 0.24 -0.07; Ru(s) -4.24 2.90 -0.14"}, "run_times": ["a search for a fragment's poses with the learned potential PET-MAD (97 atoms): 994 s on 16 vCPUs (AMD EPYC).", "relaxations with a learned potential, and not DFT (97 atoms): 30 s on one shared H100.", "rev-vdW-DF2 relaxation of a slab, 6 runs (80 to 97 atoms): 45 to 1,930 s each on 16 vCPUs (AMD EPYC, Intel Xeon).", "rev-vdW-DF2 single point on a slab, with a search for lower electronic states, 4 runs (80 to 97 atoms): 31 to 841 s each on 16 vCPUs (AMD EPYC, Intel Xeon).", "r²SCAN+rVV10 single point on a slab, with a search for lower electronic states, 2 runs (80 to 97 atoms): 170 to 277 s each on 16 vCPUs (AMD EPYC).", "optB88-vdW single point on a slab, with a search for lower electronic states, 2 runs (80 to 97 atoms): 45 to 73 s each on 16 vCPUs (AMD EPYC).", "RPBE single point on a slab, with a search for lower electronic states, 2 runs (80 to 97 atoms): 39 to 53 s each on 16 vCPUs (AMD EPYC).", "rev-vdW-DF2 force constants of an adsorbate by finite differences in the DFT code, 3 runs (97 atoms): 891 to 2,230 s each on 16 vCPUs (AMD EPYC, Intel Xeon)."]}